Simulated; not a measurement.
{"formula": "LaMoO4", "space_group": "C2/c", "property": "lattice thermal conductivity", "of": {"temperature_K": 600}, "method": {"name": "the phonons' Boltzmann equation with three-phonon, four-phonon and isotope scattering but none by spins, and wave-like tunnelling between branches, on forces from r²SCAN+U", "program": "The DFT code, phono3py 4.13 and FourPhonon 1.3, with our own scripts for the force constants", "known_error": "In our test of r²SCAN near 300 K on 7 crystals with such strongly damped phonons, it was typically a factor of 1.4 from the measured value, and mostly too low. None of those was a metal or a magnet, or held hydrogen."}, "notes": ["The crystal is taken as perfectly ordered, and any mixing of its elements on one kind of site, as in a solid solution, would usually lower the conductivity, and greatly if their masses differ widely.", "The conductivity is a mean over directions, for the perfect lattice as it is at 0 K, whether or not that survives to this temperature.", "The force constants were fitted to the forces in 58 randomly displaced supercells, with Born charges found by perturbation theory with PBEsol+U, on the crystal as relaxed in that.", "The strongest bonds set the cubic forces' share, which says little of a loosely held atom.", "The carriers' medians are weighted by the heat that each mode carries, and that of the free path needn't be the product of the other two. These medians follow whichever modes still carry the heat, so more scattering can raise them.", "Branches are counted from the lowest at each wavevector.", "The phonons' mesh has 770 wavevectors, and a listed mode's share of the heat is that of all its equivalent wavevectors together. The modes nearest Γ also stand for the longer waves that the mesh misses, so their shares, and those of the lowest frequencies, depend on the mesh. The four-phonon rates are sampled at random, so the lifetime and share of a mode that is scattered mostly that way can be far off.", "Tunnelling between branches is in the conductivity, and is left out of the shares of the heat and of the medians. Tunnelling isn't calculated again for any figure in grains, with one isotope or without four-phonon scattering.", "The grains' walls are taken to scatter every phonon.", "The heat capacity and the diffusivity too are the vibrations' alone.", "Wavevectors q are in the reciprocal axes of the conventional cell.", "The remaining notes are on the crystal's structure and ground state.", "The gap in r²SCAN+U may be too narrow, but a U on Mo or W can also open a gap in a crystal that is really a metal.", "r²SCAN+U can choose the wrong magnetic order, or give one to a crystal that really has none.", "A U can give moments to a compound with one d electron that really has none, as it does the metal SrVO₃, and VO₂, whose ions really pair."], "caution": "Some of these results are doubtful; see the notes after them.", "structure": {"cell": {"a": 7.211, "b": 11.551, "c": 5.152, "beta": 129.69}, "sites": [["La", "4e", 0, 0.1333, 0.25], ["Mo", "4e", 0, 0.5966, 0.25], ["O", "8f", 0.1381, 0.2986, 0.6446], ["O", "8f", 0.2298, 0.4655, 0.187]], "relaxed_in": "r²SCAN+U (U = 2.7 eV on Mo)", "starting_structure": "a calculated one from the Alexandria database"}, "values": {"conductivity_W_per_m_K": 1.8, "conductivity_by_axis_W_per_m_K": {"a": 1.9, "b": 1.6, "c": 2.0}, "isotopically_pure_conductivity_W_per_m_K": 1.8, "conductivity_in_100_nm_grains_W_per_m_K": 1.6, "lattice_thermal_diffusivity_mm2_per_s": 0.65, "isochoric_heat_capacity_MJ_per_m3_K": 2.81, "heat_carriers": {"median_free_path_nm": 5.2, "median_speed_km_per_s": 2.9, "median_lifetime_ps": 1.7, "percent_of_heat_capacity_that_carries_half_the_heat": 0.98}, "frequency_below_which_heat_is_carried_cm-1": {"50%": 67, "90%": 443}, "percent_of_heat_by_frequency_cm-1": {"0 to 100": 66, "100 to 200": 13, "200 to 300": 4, "300 to 400": 5, "400 to 500": 2, "500 to 600": 1, "600 to 700": 5, "over 700": 3}, "percent_of_heat_by_branch": {"1": 17, "2": 26, "3": 22, "4": 3, "5": 2, "6": 2, "7 to 36": 27}, "modes_that_carry_the_most_heat": [{"branch": 2, "at": "q = (1/7, 0, −1/11)", "equivalent_wavevectors": 2, "frequency_cm-1": 24, "speed_km_per_s": 3.5, "lifetime_ps": 28, "percent_of_heat": 3.3}, {"branch": 3, "at": "q = (0, 0, 1/11)", "equivalent_wavevectors": 2, "frequency_cm-1": 49, "speed_km_per_s": 6.1, "lifetime_ps": 8.3, "percent_of_heat": 3.2}, {"branch": 3, "at": "q = (0, 1/5, 0)", "equivalent_wavevectors": 2, "frequency_cm-1": 31, "speed_km_per_s": 5.3, "lifetime_ps": 13, "percent_of_heat": 2.9}, {"branch": 1, "at": "q = (0, 0, 1/11)", "equivalent_wavevectors": 2, "frequency_cm-1": 22, "speed_km_per_s": 3.2, "lifetime_ps": 25, "percent_of_heat": 2.6}, {"branch": 3, "at": "q = (1/7, 0, 0)", "equivalent_wavevectors": 2, "frequency_cm-1": 52, "speed_km_per_s": 5.8, "lifetime_ps": 6.3, "percent_of_heat": 2.2}, {"branch": 1, "at": "q = (1/7, 1/5, −1/11)", "equivalent_wavevectors": 4, "frequency_cm-1": 26, "speed_km_per_s": 2.9, "lifetime_ps": 17, "percent_of_heat": 2.2}, {"branch": 3, "at": "q = (1/7, 1/5, 0)", "equivalent_wavevectors": 4, "frequency_cm-1": 59, "speed_km_per_s": 5.5, "lifetime_ps": 3.6, "percent_of_heat": 1.8}, {"branch": 2, "at": "q = (0, 1/5, 1/11)", "equivalent_wavevectors": 4, "frequency_cm-1": 30, "speed_km_per_s": 2.9, "lifetime_ps": 12, "percent_of_heat": 1.7}], "heat_capacity_weighted_anharmonic_linewidth_percent_of_frequency": 7.4, "cubic_forces_at_classical_thermal_displacements_percent_of_harmonic": 21, "four_phonon_percent_of_heat_carrying_phonons_scattering": 15, "tunnelling_percent_of_conductivity": 31}, "ground_state": {"method": "r²SCAN+U", "program": "dft", "energy_above_hull_meV_per_atom": 10, "magnetic_order": "antiferromagnetic"}, "notes_on_the_results": {"notes": ["The forces are those of the antiferromagnetic state that was calculated, at 0 K. Its spins or orbitals then have less symmetry than the crystal, so the fit averages the force constants over their domains, and misses the harmonic forces by 0.7%. Heat that the spins carry is left out, and so is their scattering of phonons. That scattering would lower the lattice's part, above all where the spins are disordered. In our test at 300 K, MnF₂, MnO and MnTe, and NiO and Fe₂O₃ with a U, came out at 0.7 to 1.4 times their measured conductivities, but Cr₂O₃ at 3.4 times.", "The conductivity would be 13% higher without four-phonon scattering, and unchanged in the relaxation-time approximation.", "Our own correction for the longest sound waves, which phono3py's mesh samples poorly, gives 9% of the conductivity.", "At 600 K its phonons are strongly damped. Heat then also shifts their frequencies, which is left out, and can change the value by a third or more.", "A separate calculation of its harmonic spectrum, by frozen waves, found no imaginary mode at its own wavevectors.", "The remaining notes are on the crystal's structure and ground state.", "Learned potentials relaxed some other structures of this formula and put them higher, and DFT didn't calculate them, so one may still be lower.", "A U works against bonds between atoms of Mo or W, and favours moments in their place: in our tests with r²SCAN, it removed the pairs of MoO₂'s measured structure, and took the real La₂Mo₂O₇ from 9 to 67 meV per atom above the hull. Here such atoms have moments and lie near enough to bond, so those moments, the structure and any gap may be false, and the crystal may seem more stable than it is."]}, "run_times": {"this_property": ["Drawing of randomly displaced supercells: 2 s on 4 vCPUs (AMD EPYC).", "r²SCAN+U single point, 62 runs (spin-polarised): from 38 s (72 atoms, 6 k-points) to 6.6 min (120 atoms, 12 k-points) on 16 vCPUs, summing to 2.0 h.", "PBEsol+U single point, 4 runs (24 atoms, spin-polarised): from 8 s to 13 s (both of those: 18 k-points, light settings) on 4 vCPUs (AMD EPYC), summing to 47 s.", "PBEsol+U single point (24 atoms, 140 k-points, spin-polarised): 25 s on 16 vCPUs (AMD EPYC).", "PBEsol+U search for the lowest filling of the orbitals, 2 runs (24 atoms, spin-polarised, light settings): 5 s (12 k-points) and 44 s (8 k-points) on 4 vCPUs (AMD EPYC).", "PBEsol+U relaxation (24 atoms, 30 k-points, spin-polarised, 7 steps): 11 s on 16 vCPUs (AMD EPYC).", "PBEsol+U single point with band energies, 3 runs (24 atoms, 140 k-points, spin-polarised): from 13 s (bands at 15 k-points) to 27 s (bands at 116 k-points) on 16 vCPUs (AMD EPYC), summing to 56 s.", "PBEsol+U DFPT permittivity and Born charges with their ground state (24 atoms, 80 k-points, 320-point k-mesh for the field's response in a reduced basis, spin-polarised): 12 min on 32 vCPUs (AMD EPYC).", "phono3py and FourPhonon, phonon Boltzmann transport with three-phonon scattering and randomly sampled four-phonon processes, after a fit of force constants to given forces (12 atoms, 770 three-phonon q-points): 5.6 min on 16 vCPUs (AMD EPYC).", "Together these used 40 vCPU-hours."]}}